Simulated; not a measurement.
{"what": "the Si 2p and C 1s XPS lines at a defect", "defect": "a vacancy of C", "place": "3.8 Å into the 4H-SiC from interface 1, 4H-SiC(11-20) under SiO₂", "stack": "SiO₂ on 4H-SiC(11-20)", "model": "The clean cell has 247 atoms and is 10.7 × 10.1 Å in the plane. It repeats 15 Å of 4H-SiC and 11 Å of amorphous SiO₂, with no vacuum. In the plane the 4H-SiC has r²SCAN's lattice constant (a = 3.078 Å). The film is one small, fully bonded network of about 2.2 g/cm³, which stands in for the glass. Interface 1 has seven Si–O, four C–Si and three C–O bonds to the film. Interface 2 has seven Si–O, five C–Si and two C–O bonds to the film. The cell is one of 48 networks that were annealed by switching bonds under a model of springs, with four H atoms on chosen sorts of site. The learned potential PET-MAD relaxed the lowest, and r²SCAN chose among eight for a low energy, a clean gap, a small field in the channel and a usual density. The cell was aged until 47 anneals and pushes with PET-MAD proposed nothing that r²SCAN put 0.01 eV lower. r²SCAN then relaxed its atoms and its period. A real interface has many local structures, and this is only one.", "method": "XPS binding energies by ΔSCF in VASP 6.6.1, with plane waves to 420 eV and PAW potentials, in the screened hybrid HSE06, the meta-GGA r²SCAN and the GGA PBEsol, each self-consistent. A binding energy is the total energy with one core electron taken from one atom, less the ground state's, with the atoms held. The valence electrons relax about the hole. The hole is spherical and has no spin, and the other core electrons are frozen, so there are no multiplets, spin–orbit splittings, satellites or widths. The structures were relaxed beforehand in our DFT code's HSE06. The runs have the one k-point (¼, ¼, ¼). The electron leaves the cell, and the hole's periodic images are removed by this study's own solution of Komsa and Pasquarello's model, with the layers' calculated optical permittivities. That leaves a lone hole at its nearest interface, with the thick layer on each side going on for ever, and with any layer of under 8.5 Å between them as it is. No layer has free carriers. The defect has the lowest form that a search found near its site, from starts that were built by rule or proposed by learned potentials. It's named as it was built, and its bonds show what it became. Only a few of the added and near atoms have a hole. Most near ones were picked for a bond to an added atom or for the largest change of their potential in our DFT code, so they aren't typical. Each charge has the spin that a search for lower electronic states found in our DFT code, and keeps it with the hole. Of the charges that stayed at the defect, those given are up to three that HSE06 has lowest as the Fermi level crosses the gap of 4H-SiC, with the one at its top, and the neutral one of a bare O vacancy. None under −4 was tried, and those over +4 only for some impurities and added protons. The defect's own images are removed by that model too, with static permittivities, and its cell is lined up with the clean stack at the far atoms. The PAW files are C, H, O and Si_GW. VASP's warning from BRMIX comes once, as a charged cell's run starts from neutral atoms' densities, and is harmless there. Where mixing didn't settle, a run went on by direct minimisation, and any error from FEXCP is that first try's.", "known_errors": "Against measurements, this study's HSE06 values (r²SCAN's at metals) were off on average by 0.32 eV (28.4%) in 55 shifts of atoms at interfaces or defects (with the right sign in 50 of the 51 of 0.3 eV or more), 0.33 eV (12.1%) in 16 shifts between layers (with the right sign in 16 of the 16 of 0.3 eV or more) and 0.42 eV (42% of a typical shift of 1 eV) in 38 lines counted from another element's or from a metal's Fermi level. Our marks are 25% with nine right signs in ten for each of the first two groups, and 0.5 eV for the third. By those, the first misses. Without GeO₂'s values, whose miss led us to change Ge's PAW file, the first group was 0.29 eV (26.6%) off, and the first misses. 49 more measured values have no calculated one. A measured peak's assignment to a bonding is itself often inferred, and some were measured on another shell, as Ga's and Ge's 3d. Of the shifts in the first two groups, Si's 36 were 0.20 eV (10.8%) off. As a test of the frozen core, HSE06's shifts between gas molecules were set against all-electron ΔSCF in PySCF: Si 2p was, on average over 5 shifts, 0.26 eV (12%) too large; C 1s was, on average over 6 shifts, 0.09 eV (2%) off, mostly too large. In r²SCAN, a cell of twice the area moved six shifts in three clean stacks by up to 0.04 eV (4% of a shift of 1 eV), and a 4 × 4 mesh of k-points by up to 0.01. A shift between two layers includes this model's interface dipole. Its error can only be judged from the band offsets, which have the functional's own error too. Over this study's defects the size checks average 0.02, 0.03 and 0.07 eV at charges 0, ±1 and ±2 (about 9, 3 and 6% of the initial-state changes), though far-reaching forms have none. At ±3 and ±4, where few have one, the correction for the defect's images averages 0.4 eV (25%). No higher charge has one, so those are the least sure. ", "notes": ["No value is given where the far atoms' levels don't move as a lone hole would move them, so that its images can't be removed. That is so in PBEsol for Si133 in charge +2."], "conventions": "A shift is positive where the binding energy is higher, and counts from a layer's mean line in the clean stack: Si 2p and C 1s from that of the 4H-SiC. A mean line is that of the layer's regular inner atoms, with their mean initial state and the mean screening of up to three of them. A shift's initial-state part is that of the core's Kohn–Sham level in the ground state, and its final-state part is the rest, which comes from how the hole is screened. Each binding energy is calculated as a difference from the same line in a gas, and put on an absolute scale by the measured Si 2p at 107.3 eV in SiH₄ (as given in Ozaki, arXiv:1607.05544, 2016) and C 1s at 290.91 eV in CH₄ (as given in Huang, J. Chem. Theory Comput., 20, 7990, 2024). A shift uses no measured value. The valence edge of 4H-SiC is its bulk's, at the layer's middle in the clean stack, in each functional's own bands, and a crystal's includes spin–orbit coupling. Its distance from this cell's last filled level is our DFT code's, with r²SCAN's for PBEsol. A measurement from the Fermi level is higher by that level's height over the edge. An IAO charge is an atom's charge in our DFT code's intrinsic atomic orbitals, in HSE06, without the hole. Atoms keep their numbers in the clean stack. A depth counts from the plane that divides two layers, which an interface's own atoms can lie on either side of. Both interfaces are 4H-SiC(11-20) under SiO₂. Added atoms follow the last. A change is an atom's binding energy with the defect, less its own in the clean stack. Places in Å count from the defect's centre, with z across the layers. A size check is what a cell of twice the area, relaxed again, would add to a line's initial-state part, going by the potential at that atom in our DFT code's HSE06. The values don't include it.", "mean_lines_of_the_clean_stack": [{"line": "Si 2p", "layer": "4H-SiC", "inner_atoms": 48, "of_which_a_hole_counts_in_the_mean": 1, "shift_eV": "the zero", "Si 2p binding energy from the valence edge of 4H-SiC, eV": {"HSE06": 99.23, "r²SCAN": 99.61, "PBEsol": 99.81}, "standard_deviation_of_their_initial_state_shifts_in_PBEsol_eV": 0.04, "slope_of_the_layer's_initial_state_shifts_along_z_in_PBEsol_eV_per_nm": -0.04, "part of the line that is screening by the other layers, in the continuum model, eV": 0.04}, {"line": "C 1s", "layer": "4H-SiC", "inner_atoms": 48, "of_which_a_hole_counts_in_the_mean": 1, "shift_eV": "the zero", "C 1s binding energy from the valence edge of 4H-SiC, eV": {"HSE06": 281.5, "r²SCAN": 281.83, "PBEsol": 282.27}, "standard_deviation_of_their_initial_state_shifts_in_PBEsol_eV": 0.05, "slope_of_the_layer's_initial_state_shifts_along_z_in_PBEsol_eV_per_nm": -0.04, "part of the line that is screening by the other layers, in the continuum model, eV": 0.04}, {"line": "Si 2p", "layer": "amorphous SiO₂", "inner_atoms": 14, "of_which_a_hole_counts_in_the_mean": 3, "shift_eV": {"HSE06": 2.46, "r²SCAN": 2.53, "PBEsol": 2.36}, "Si 2p binding energy from the valence edge of 4H-SiC, eV": {"HSE06": 101.69, "r²SCAN": 102.14, "PBEsol": 102.17}, "standard_deviation_of_their_initial_state_shifts_in_PBEsol_eV": 0.17, "slope_of_the_layer's_initial_state_shifts_along_z_in_PBEsol_eV_per_nm": -0.17, "part of the line that is screening by the other layers, in the continuum model, eV": -0.17}], "the_same_atoms_in_the_clean_stack": [{"atom": "Si133", "place": "2.2 Å into the 4H-SiC from interface 1", "bonds_angstrom": {"C134": 1.878, "C114": 1.883, "C140": 1.889, "C146": 1.898}, "iao_charge": 1.07, "Si 2p shift, eV": {"HSE06": 0.1, "r²SCAN": 0.1, "PBEsol": 0.09}, "parts_of_PBEsol's_shift_eV": {"initial_state": 0.01, "final_state": 0.08}}, {"atom": "C102", "place": "5.3 Å into the 4H-SiC from interface 1", "bonds_angstrom": {"Si83": 1.883, "Si103": 1.883, "Si115": 1.891, "Si101": 1.892}, "iao_charge": -1.05, "C 1s shift, eV": {"HSE06": 0.05, "r²SCAN": 0.04, "PBEsol": 0.04}, "parts_of_PBEsol's_shift_eV": {"initial_state": 0.04, "final_state": 0.0}}], "with_the_defect": [{"charge": "+2", "net_spin_moment_mu_B": 0, "Fermi levels at which our DFT code's HSE06 has it lowest of the charges that stayed at the defect, in eV over the valence edge of 4H-SiC where that layer comes nearest, in a gap of 3.13 eV": [0.0, 1.51], "place": "3.8 Å into the 4H-SiC from interface 1", "atoms_with_a_hole": [{"atom": "Si133", "which": "2.0 Å from the defect's centre", "place": "2.1 Å into the 4H-SiC from interface 1", "bonds_angstrom": {"C134": 1.839, "C146": 1.851, "C140": 1.851}, "bond_angles_degrees": [111, 112, 118], "iao_charge": 0.94, "Si 2p shift, eV": {"HSE06": 1.28, "r²SCAN": 1.07}, "change_eV": {"HSE06": 1.18, "r²SCAN": 0.97}, "size_check_eV": -0.02}, {"atom": "C102", "which": "3.1 Å from the defect's centre", "place": "5.3 Å into the 4H-SiC from interface 1", "bonds_angstrom": {"Si101": 1.848, "Si103": 1.887, "Si115": 1.891, "Si83": 1.923}, "iao_charge": -1.04, "C 1s shift, eV": {"HSE06": 1.08, "r²SCAN": 1.04, "PBEsol": 0.96}, "parts_of_PBEsol's_shift_eV": {"initial_state": 1.1, "final_state": -0.14}, "change_eV": {"HSE06": 1.03, "r²SCAN": 1.0, "PBEsol": 0.92}, "parts_of_PBEsol's_change_eV": {"initial_state": 1.06, "final_state": -0.14}, "size_check_eV": -0.03}], "near_atoms_angstrom": {"Si121": [1.85, 0.63, -0.03], "Si101": [-0.96, 0.68, -1.64], "Si133": [-0.91, 0.69, 1.67], "Si113": [0.0, -2.03, 0.02], "C122": [1.72, 2.49, 0.0], "C82": [0.0, -0.01, -3.04], "C140": [-2.63, 0.01, 1.53], "C130": [-0.85, -2.45, 1.59], "C98": [-0.9, -2.51, -1.51], "C132": [2.7, -0.07, 1.45], "C100": [2.64, -0.01, -1.56], "C108": [-2.66, 0.0, -1.52], "C146": [0.15, 0.11, 3.06], "C102": [-0.91, 2.52, -1.51], "C118": [1.77, -2.53, 0.01], "C134": [-0.93, 2.53, 1.54], "Si153": [1.94, 0.6, 2.95]}, "PBEsol's initial-state changes of the near atoms' lines, with no hole, eV": {"Si121 2p": 1.48, "Si101 2p": 1.47, "Si133 2p": 1.54, "Si113 2p": 1.47, "C122 1s": 1.08, "C82 1s": 1.09, "C140 1s": 1.14, "C130 1s": 1.12, "C98 1s": 1.07, "C132 1s": 1.08, "C100 1s": 1.04, "C108 1s": 1.08, "C146 1s": 1.23, "C102 1s": 1.06, "C118 1s": 1.07, "C134 1s": 1.09, "Si153 2p": 0.91}}, {"charge": "0", "net_spin_moment_mu_B": 0, "Fermi levels at which our DFT code's HSE06 has it lowest of the charges that stayed at the defect, in eV over the valence edge of 4H-SiC where that layer comes nearest, in a gap of 3.13 eV": [1.66, 2.83], "place": "3.8 Å into the 4H-SiC from interface 1", "atoms_with_a_hole": [{"atom": "Si133", "which": "1.8 Å from the defect's centre", "place": "2.4 Å into the 4H-SiC from interface 1", "bonds_angstrom": {"C134": 1.857, "C140": 1.869, "C146": 1.989}, "bond_angles_degrees": [103, 109, 112], "iao_charge": 0.75, "Si 2p shift, eV": {"HSE06": -0.33, "r²SCAN": -0.39, "PBEsol": -0.32}, "parts_of_PBEsol's_shift_eV": {"initial_state": 0.13, "final_state": -0.45}, "change_eV": {"HSE06": -0.43, "r²SCAN": -0.49, "PBEsol": -0.41}, "parts_of_PBEsol's_change_eV": {"initial_state": 0.13, "final_state": -0.54}, "size_check_eV": 0.0}, {"atom": "C102", "which": "3.1 Å from the defect's centre", "place": "5.3 Å into the 4H-SiC from interface 1", "bonds_angstrom": {"Si83": 1.86, "Si101": 1.871, "Si103": 1.872, "Si115": 1.88}, "iao_charge": -1.06, "C 1s shift, eV": {"HSE06": -0.13, "r²SCAN": -0.13, "PBEsol": -0.12}, "parts_of_PBEsol's_shift_eV": {"initial_state": -0.07, "final_state": -0.05}, "change_eV": {"HSE06": -0.18, "r²SCAN": -0.18, "PBEsol": -0.17}, "parts_of_PBEsol's_change_eV": {"initial_state": -0.11, "final_state": -0.06}, "size_check_eV": 0.0}], "near_atoms_angstrom": {"Si121": [1.74, 0.37, -0.04], "Si133": [-0.98, 0.74, 1.36], "Si101": [-1.01, 0.72, -1.35], "Si113": [0.2, -1.85, 0.0], "C122": [1.67, 2.36, -0.01], "C146": [0.11, 0.13, 2.91], "C82": [-0.03, 0.03, -2.92], "C130": [-0.8, -2.42, 1.54], "C98": [-0.86, -2.48, -1.48], "C140": [-2.7, 0.02, 1.53], "C132": [2.75, -0.13, 1.44], "C100": [2.69, -0.06, -1.57], "C108": [-2.72, 0.01, -1.53], "C102": [-0.96, 2.58, -1.53], "C134": [-0.98, 2.59, 1.54], "C118": [1.87, -2.64, 0.0], "Si153": [1.92, 0.57, 2.89]}, "PBEsol's initial-state changes of the near atoms' lines, with no hole, eV": {"Si121 2p": 0.31, "Si133 2p": 0.13, "Si101 2p": 0.16, "Si113 2p": 0.07, "C122 1s": 0.42, "C146 1s": 0.34, "C82 1s": 0.36, "C130 1s": 0.2, "C98 1s": 0.19, "C140 1s": -0.05, "C132 1s": -0.04, "C100 1s": -0.03, "C108 1s": -0.04, "C102 1s": -0.11, "C134 1s": -0.1, "C118 1s": -0.19, "Si153 2p": 0.01}}, {"charge": "−2", "net_spin_moment_mu_B": 0, "Fermi levels at which our DFT code's HSE06 has it lowest of the charges that stayed at the defect, in eV over the valence edge of 4H-SiC where that layer comes nearest, in a gap of 3.13 eV": [2.84, 3.13], "place": "3.8 Å into the 4H-SiC from interface 1", "new_bonds_angstrom": {"Si101–Si113": 2.52, "Si101–Si121": 2.43, "Si101–Si133": 2.44}, "atoms_with_a_hole": [{"atom": "Si133", "which": "1.9 Å from the defect's centre", "place": "2.4 Å into the 4H-SiC from interface 1", "bonds_angstrom": {"C134": 1.882, "C140": 1.896, "C146": 1.969, "Si101": 2.438}, "iao_charge": 0.64, "Si 2p shift, eV": {"HSE06": -1.83, "r²SCAN": -1.83, "PBEsol": -1.64}, "parts_of_PBEsol's_shift_eV": {"initial_state": -1.39, "final_state": -0.25}, "change_eV": {"HSE06": -1.93, "r²SCAN": -1.93, "PBEsol": -1.74}, "parts_of_PBEsol's_change_eV": {"initial_state": -1.4, "final_state": -0.34}, "size_check_eV": 0.02}, {"atom": "C102", "which": "3.0 Å from the defect's centre", "place": "5.2 Å into the 4H-SiC from interface 1", "bonds_angstrom": {"Si103": 1.853, "Si83": 1.868, "Si115": 1.87, "Si101": 2.117}, "iao_charge": -1.07, "C 1s shift, eV": {"HSE06": -1.36, "r²SCAN": -1.35, "PBEsol": -1.22}, "parts_of_PBEsol's_shift_eV": {"initial_state": -1.02, "final_state": -0.2}, "change_eV": {"HSE06": -1.41, "r²SCAN": -1.4, "PBEsol": -1.27}, "parts_of_PBEsol's_change_eV": {"initial_state": -1.06, "final_state": -0.21}, "size_check_eV": -0.01}], "near_atoms_angstrom": {"Si101": [-0.59, 0.45, -0.98], "Si121": [1.7, 0.69, -0.19], "Si113": [-0.08, -1.85, -0.11], "Si133": [-0.99, 0.75, 1.4], "C146": [0.08, 0.16, 2.95], "C132": [2.64, -0.03, 1.35], "C82": [0.02, -0.05, -2.98], "C108": [-2.61, -0.03, -1.46], "C102": [-0.89, 2.49, -1.46], "C130": [-0.9, -2.45, 1.54], "C118": [1.73, -2.52, -0.04], "C122": [1.77, 2.58, -0.01], "C140": [-2.74, 0.04, 1.59], "C100": [2.73, 0.0, -1.61], "C98": [-0.95, -2.62, -1.58], "C134": [-0.99, 2.62, 1.59], "Si153": [1.86, 0.62, 2.84]}, "PBEsol's initial-state changes of the near atoms' lines, with no hole, eV": {"Si101 2p": -0.94, "Si121 2p": -1.31, "Si113 2p": -1.34, "Si133 2p": -1.4, "C146 1s": -0.65, "C132 1s": -0.58, "C82 1s": -1.07, "C108 1s": -1.02, "C102 1s": -1.06, "C130 1s": -0.74, "C118 1s": -0.73, "C122 1s": -0.99, "C140 1s": -1.02, "C100 1s": -1.03, "C98 1s": -1.12, "C134 1s": -1.0, "Si153 2p": -0.78}}], "agreement_of_the_functionals_on_the_changes": {"margin": 0.1, "all methods": {"on_each_atom's_sign": {"agree": 6, "disagree": 0}, "on_each_pair's_order": {"agree": 14, "disagree": 0, "too_close_to_tell": 1}}, "r²SCAN against HSE06": {"on_each_atom's_sign": {"agree": 6, "disagree": 0}, "on_each_pair's_order": {"agree": 14, "disagree": 0, "too_close_to_tell": 1}, "mean_difference": -0.0483, "mean_absolute_difference_as_percent_of_the_mean_size": 5.0, "mean_absolute_difference_in_changes_between_atoms_as_percent_of_their_mean_size": 5.7}, "PBEsol against HSE06": {"on_each_atom's_sign": {"agree": 5, "disagree": 0}, "on_each_pair's_order": {"agree": 10, "disagree": 0}, "mean_difference": 0.05, "mean_absolute_difference_as_percent_of_the_mean_size": 9.4, "mean_absolute_difference_in_changes_between_atoms_as_percent_of_their_mean_size": 10.2}}, "median minutes for one hole on 32 CPUs, with each functional starting from the last one's orbitals": {"PBEsol": 2.6, "r²SCAN": 3.3, "HSE06": 14.5}, "run_times": ["single points of the ground state in VASP, in PBEsol, then r²SCAN, then HSE06, 4 runs (246 to 247 atoms): 1,082 to 1,658 s each on 32 vCPUs (AMD EPYC, Intel Xeon).", "single points with a core hole in VASP, in PBEsol, then r²SCAN, then HSE06, 13 runs (246 to 247 atoms): 827 to 1,640 s each on 32 vCPUs (AMD EPYC, Intel Xeon).", "single points with a core hole in VASP, in PBEsol, then r²SCAN (246 atoms): 756 s on 32 vCPUs (Intel Xeon)."]}